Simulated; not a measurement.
{"series": "Ions by the loss of X from Mo(NtBu)X, in the gas", "what_changes": "the ligand X", "about": "These values are gathered from the members' own records, and the series may have further members that aren't given here. A pair of members is compared in the methods that have both. The methods disagree on it if two put it in opposite orders, each by more than any stated margin, and it's otherwise too close to tell if one is within that margin. Signs are counted likewise. A percentage is null where the mean size is within the margin. Agreement between methods doesn't show that they're right.", "quantities": [{"quantity": "the threshold at 0 K of dissociative attachment, with the electron on what is lost, in eV", "methods_and_checks": ["A threshold is the least energy that an electron has to bring for the parts at rest, with no barrier or resonance calculated, and a negative one means that the step gives out energy. Single points in PySCF, in a triple-zeta basis with diffuse functions (quadruple zeta for CCSD(T)), on ωB97X-D3(BJ) structures, with a shared spin–orbit shift and, unless the value is vertical, zero-point energy. A member may never have been made. Each ion has the lowest form that any start reached. Other isomers weren't searched for, and may lie lower. Thresholds of attachment aren't checked against measurements."], "members": [{"member": "e⁻ + Mo(NtBu)H → Mo(NtBu) + H⁻ (X = H)", "note": "The methods disagree on the spin of Mo(NtBu): the quintet is lower in PBE0-D3(BJ) and r²SCAN-D4, by up to 0.35 eV. The relaxed Mo(NtBu) is taken as the triplet in every method. In the reference determinant of CCSD(T), Mo(NtBu) is a mixture of spins (⟨S²⟩ is 2.23, against 2.00 for a pure triplet), which makes CCSD(T) and B2GP-PLYP-D3(BJ) less sure.", "ωB97M-V": 2.25, "PBE0-D3(BJ)": 2.59, "r²SCAN-D4": 2.69, "B2GP-PLYP-D3(BJ)": 2.4, "CCSD(T)": 2.17}, {"member": "e⁻ + Mo(NtBu)Me → Mo(NtBu) + CH3⁻ (X = Me)", "note": "The methods disagree on the spin of Mo(NtBu): the quintet is lower in PBE0-D3(BJ) and r²SCAN-D4, by up to 0.35 eV. The relaxed Mo(NtBu) is taken as the triplet in every method. In the reference determinant of CCSD(T), Mo(NtBu) is a mixture of spins (⟨S²⟩ is 2.23, against 2.00 for a pure triplet), which makes CCSD(T) and B2GP-PLYP-D3(BJ) less sure.", "ωB97M-V": 2.8, "PBE0-D3(BJ)": 3.16, "r²SCAN-D4": 3.26, "B2GP-PLYP-D3(BJ)": 2.88, "CCSD(T)": 2.7}, {"member": "e⁻ + Mo(NtBu)F → Mo(NtBu) + F⁻ (X = F)", "note": "The methods disagree on the spin of Mo(NtBu): the quintet is lower in PBE0-D3(BJ) and r²SCAN-D4, by up to 0.35 eV. The relaxed Mo(NtBu) is taken as the triplet in every method. In the reference determinant of CCSD(T), Mo(NtBu) is a mixture of spins (⟨S²⟩ is 2.23, against 2.00 for a pure triplet), which makes CCSD(T) and B2GP-PLYP-D3(BJ) less sure.", "ωB97M-V": 2.86, "PBE0-D3(BJ)": 3.16, "r²SCAN-D4": 3.38, "B2GP-PLYP-D3(BJ)": 2.88, "CCSD(T)": 2.82}, {"member": "e⁻ + Mo(NtBu)Cl → Mo(NtBu) + Cl⁻ (X = Cl)", "note": "The methods disagree on the spin of Mo(NtBu): the quintet is lower in PBE0-D3(BJ) and r²SCAN-D4, by up to 0.35 eV. The relaxed Mo(NtBu) is taken as the triplet in every method. In the reference determinant of CCSD(T), Mo(NtBu) is a mixture of spins (⟨S²⟩ is 2.23, against 2.00 for a pure triplet), which makes CCSD(T) and B2GP-PLYP-D3(BJ) less sure.", "ωB97M-V": 1.42, "PBE0-D3(BJ)": 1.75, "r²SCAN-D4": 1.89, "B2GP-PLYP-D3(BJ)": 1.55, "CCSD(T)": 1.43}, {"member": "e⁻ + Mo(NtBu)Br → Mo(NtBu) + Br⁻ (X = Br)", "note": "The methods disagree on the spin of Mo(NtBu): the quintet is lower in PBE0-D3(BJ) and r²SCAN-D4, by up to 0.35 eV. The relaxed Mo(NtBu) is taken as the triplet in every method. In the reference determinant of CCSD(T), Mo(NtBu) is a mixture of spins (⟨S²⟩ is 2.23, against 2.00 for a pure triplet), which makes CCSD(T) and B2GP-PLYP-D3(BJ) less sure.", "ωB97M-V": 1.08, "PBE0-D3(BJ)": 1.41, "r²SCAN-D4": 1.54, "B2GP-PLYP-D3(BJ)": 1.24, "CCSD(T)": 1.08}, {"member": "e⁻ + Mo(NtBu)(NH2) → Mo(NtBu) + NH2⁻ (X = NH2, amido)", "note": "The methods disagree on the spin of Mo(NtBu): the quintet is lower in PBE0-D3(BJ) and r²SCAN-D4, by up to 0.35 eV. The relaxed Mo(NtBu) is taken as the triplet in every method. In the reference determinant of CCSD(T), Mo(NtBu) is a mixture of spins (⟨S²⟩ is 2.23, against 2.00 for a pure triplet), which makes CCSD(T) and B2GP-PLYP-D3(BJ) less sure.", "ωB97M-V": 3.3, "PBE0-D3(BJ)": 3.65, "r²SCAN-D4": 3.76, "B2GP-PLYP-D3(BJ)": 3.41, "CCSD(T)": 3.21}, {"member": "e⁻ + Mo(NtBu)(NMe2) → Mo(NtBu) + NMe2⁻ (X = NMe2, dimethylamido)", "note": "The methods disagree on the spin of Mo(NtBu): the quintet is lower in PBE0-D3(BJ) and r²SCAN-D4, by up to 0.35 eV. The relaxed Mo(NtBu) is taken as the triplet in every method. In the reference determinant of B2GP-PLYP-D3(BJ), Mo(NtBu) is a mixture of spins (⟨S²⟩ is 2.52, against 2.00 for a pure triplet), which makes B2GP-PLYP-D3(BJ) less sure.", "ωB97M-V": 2.98, "PBE0-D3(BJ)": 3.31, "r²SCAN-D4": 3.41, "B2GP-PLYP-D3(BJ)": 3.21}, {"member": "e⁻ + Mo(NtBu)(OH) → Mo(NtBu) + OH⁻ (X = OH, hydroxo)", "note": "The methods disagree on the spin of Mo(NtBu): the quintet is lower in PBE0-D3(BJ) and r²SCAN-D4, by up to 0.35 eV. The relaxed Mo(NtBu) is taken as the triplet in every method. In the reference determinant of CCSD(T), Mo(NtBu) is a mixture of spins (⟨S²⟩ is 2.23, against 2.00 for a pure triplet), which makes CCSD(T) and B2GP-PLYP-D3(BJ) less sure.", "ωB97M-V": 3.32, "PBE0-D3(BJ)": 3.63, "r²SCAN-D4": 3.79, "B2GP-PLYP-D3(BJ)": 3.38, "CCSD(T)": 3.25}], "agreement": {"margin": 0.05, "all methods": {"on_each_member's_sign": {"agree": 8, "disagree": 0}, "on_each_pair's_order": {"agree": 25, "disagree": 0, "too_close_to_tell": 3}}, "PBE0-D3(BJ) against ωB97M-V": {"on_each_member's_sign": {"agree": 8, "disagree": 0}, "on_each_pair's_order": {"agree": 26, "disagree": 0, "too_close_to_tell": 2}, "mean_difference": 0.331, "mean_absolute_difference_as_percent_of_the_mean_size": 13.2, "mean_absolute_difference_in_changes_between_members_as_percent_of_their_mean_size": 2.4}, "r²SCAN-D4 against ωB97M-V": {"on_each_member's_sign": {"agree": 8, "disagree": 0}, "on_each_pair's_order": {"agree": 26, "disagree": 0, "too_close_to_tell": 2}, "mean_difference": 0.464, "mean_absolute_difference_as_percent_of_the_mean_size": 18.5, "mean_absolute_difference_in_changes_between_members_as_percent_of_their_mean_size": 3.0}, "B2GP-PLYP-D3(BJ) against ωB97M-V": {"on_each_member's_sign": {"agree": 8, "disagree": 0}, "on_each_pair's_order": {"agree": 26, "disagree": 0, "too_close_to_tell": 2}, "mean_difference": 0.118, "mean_absolute_difference_as_percent_of_the_mean_size": 4.7, "mean_absolute_difference_in_changes_between_members_as_percent_of_their_mean_size": 8.0}, "CCSD(T) against ωB97M-V": {"on_each_member's_sign": {"agree": 7, "disagree": 0}, "on_each_pair's_order": {"agree": 20, "disagree": 0, "too_close_to_tell": 1}, "mean_difference": -0.0529, "mean_absolute_difference_as_percent_of_the_mean_size": 2.3, "mean_absolute_difference_in_changes_between_members_as_percent_of_their_mean_size": 5.0}}}, {"quantity": "the threshold at 0 K of dissociative ionisation, in eV", "methods_and_checks": ["A threshold is the least energy that an electron has to bring for the parts at rest, with no barrier or resonance calculated, and a negative one means that the step gives out energy. Single points in PySCF, in a triple-zeta basis with diffuse functions (quadruple zeta for CCSD(T)), on ωB97X-D3(BJ) structures, with a shared spin–orbit shift and, unless the value is vertical, zero-point energy. A member may never have been made. Each ion has the lowest form that any start reached. Other isomers weren't searched for, and may lie lower. The check that follows covers only the members that are marked as within it. On 16 measured thresholds of dissociative ionisation (of halomethanes, three hydrides and three carbonyls), ωB97M-V is off by a mean of 0.25 eV (2.1%), which passes the limit of 3% that was set beforehand, as do its trends."], "members": [{"member": "e⁻ + Mo(NtBu)H → Mo(NtBu)⁺ + H + 2 e⁻ (X = H)", "note": "In the reference determinant of B2GP-PLYP-D3(BJ), Mo(NtBu)⁺ is a mixture of spins (⟨S²⟩ is 4.16, against 3.75 for a pure quartet), which makes B2GP-PLYP-D3(BJ) less sure.", "ωB97M-V": 9.0, "PBE0-D3(BJ)": 8.83, "r²SCAN-D4": 8.89, "B2GP-PLYP-D3(BJ)": 8.92, "CCSD(T)": 8.94}, {"member": "e⁻ + Mo(NtBu)Me → Mo(NtBu)⁺ + CH3 + 2 e⁻ (X = Me)", "note": "In the reference determinant of B2GP-PLYP-D3(BJ), Mo(NtBu)⁺ is a mixture of spins (⟨S²⟩ is 4.16, against 3.75 for a pure quartet), which makes B2GP-PLYP-D3(BJ) less sure.", "ωB97M-V": 8.84, "PBE0-D3(BJ)": 8.75, "r²SCAN-D4": 8.64, "B2GP-PLYP-D3(BJ)": 8.83, "CCSD(T)": 8.79}, {"member": "e⁻ + Mo(NtBu)F → Mo(NtBu)⁺ + F + 2 e⁻ (X = F)", "note": "In the reference determinant of B2GP-PLYP-D3(BJ), Mo(NtBu)⁺ is a mixture of spins (⟨S²⟩ is 4.16, against 3.75 for a pure quartet), which makes B2GP-PLYP-D3(BJ) less sure.", "ωB97M-V": 12.19, "PBE0-D3(BJ)": 12.03, "r²SCAN-D4": 12.18, "B2GP-PLYP-D3(BJ)": 12.24, "CCSD(T)": 12.2}, {"member": "e⁻ + Mo(NtBu)Cl → Mo(NtBu)⁺ + Cl + 2 e⁻ (X = Cl)", "note": "In the reference determinant of B2GP-PLYP-D3(BJ), Mo(NtBu)⁺ is a mixture of spins (⟨S²⟩ is 4.16, against 3.75 for a pure quartet), which makes B2GP-PLYP-D3(BJ) less sure.", "ωB97M-V": 10.99, "PBE0-D3(BJ)": 10.92, "r²SCAN-D4": 10.98, "B2GP-PLYP-D3(BJ)": 11.06, "CCSD(T)": 10.99}, {"member": "e⁻ + Mo(NtBu)Br → Mo(NtBu)⁺ + Br + 2 e⁻ (X = Br)", "note": "In the reference determinant of B2GP-PLYP-D3(BJ), Mo(NtBu)⁺ is a mixture of spins (⟨S²⟩ is 4.16, against 3.75 for a pure quartet), which makes B2GP-PLYP-D3(BJ) less sure.", "ωB97M-V": 10.3, "PBE0-D3(BJ)": 10.33, "r²SCAN-D4": 10.39, "B2GP-PLYP-D3(BJ)": 10.48, "CCSD(T)": 10.38}, {"member": "e⁻ + Mo(NtBu)(NH2) → Mo(NtBu)⁺ + NH2 + 2 e⁻ (X = NH2, amido)", "note": "In the reference determinant of B2GP-PLYP-D3(BJ), Mo(NtBu)⁺ is a mixture of spins (⟨S²⟩ is 4.16, against 3.75 for a pure quartet), which makes B2GP-PLYP-D3(BJ) less sure.", "ωB97M-V": 9.96, "PBE0-D3(BJ)": 9.85, "r²SCAN-D4": 9.81, "B2GP-PLYP-D3(BJ)": 10.06, "CCSD(T)": 9.97}, {"member": "e⁻ + Mo(NtBu)(NMe2) → Mo(NtBu)⁺ + NMe2 + 2 e⁻ (X = NMe2, dimethylamido)", "note": "In the reference determinant of B2GP-PLYP-D3(BJ), Mo(NtBu)⁺ is a mixture of spins (⟨S²⟩ is 4.16, against 3.75 for a pure quartet), which makes B2GP-PLYP-D3(BJ) less sure.", "ωB97M-V": 9.44, "PBE0-D3(BJ)": 9.37, "r²SCAN-D4": 9.33, "B2GP-PLYP-D3(BJ)": 9.68}, {"member": "e⁻ + Mo(NtBu)(OH) → Mo(NtBu)⁺ + OH + 2 e⁻ (X = OH, hydroxo)", "note": "In the reference determinant of B2GP-PLYP-D3(BJ), Mo(NtBu)⁺ is a mixture of spins (⟨S²⟩ is 4.16, against 3.75 for a pure quartet), which makes B2GP-PLYP-D3(BJ) less sure.", "ωB97M-V": 11.01, "PBE0-D3(BJ)": 10.87, "r²SCAN-D4": 10.92, "B2GP-PLYP-D3(BJ)": 11.12, "CCSD(T)": 11.07}], "agreement": {"margin": 0.05, "all methods": {"on_each_member's_sign": {"agree": 8, "disagree": 0}, "on_each_pair's_order": {"agree": 27, "disagree": 1}}, "PBE0-D3(BJ) against ωB97M-V": {"on_each_member's_sign": {"agree": 8, "disagree": 0}, "on_each_pair's_order": {"agree": 27, "disagree": 0, "too_close_to_tell": 1}, "mean_difference": -0.0975, "mean_absolute_difference_as_percent_of_the_mean_size": 1.0, "mean_absolute_difference_in_changes_between_members_as_percent_of_their_mean_size": 5.4}, "r²SCAN-D4 against ωB97M-V": {"on_each_member's_sign": {"agree": 8, "disagree": 0}, "on_each_pair's_order": {"agree": 27, "disagree": 0, "too_close_to_tell": 1}, "mean_difference": -0.0737, "mean_absolute_difference_as_percent_of_the_mean_size": 0.9, "mean_absolute_difference_in_changes_between_members_as_percent_of_their_mean_size": 7.9}, "B2GP-PLYP-D3(BJ) against ωB97M-V": {"on_each_member's_sign": {"agree": 8, "disagree": 0}, "on_each_pair's_order": {"agree": 27, "disagree": 0, "too_close_to_tell": 1}, "mean_difference": 0.0825, "mean_absolute_difference_as_percent_of_the_mean_size": 1.0, "mean_absolute_difference_in_changes_between_members_as_percent_of_their_mean_size": 8.8}, "CCSD(T) against ωB97M-V": {"on_each_member's_sign": {"agree": 7, "disagree": 0}, "on_each_pair's_order": {"agree": 20, "disagree": 0, "too_close_to_tell": 1}, "mean_difference": 0.00714, "mean_absolute_difference_as_percent_of_the_mean_size": 0.4, "mean_absolute_difference_in_changes_between_members_as_percent_of_their_mean_size": 4.3}}}, {"quantity": "the threshold at 0 K of dissociative attachment, with the electron on what remains, in eV", "methods_and_checks": ["A threshold is the least energy that an electron has to bring for the parts at rest, with no barrier or resonance calculated, and a negative one means that the step gives out energy. Single points in PySCF, in a triple-zeta basis with diffuse functions (quadruple zeta for CCSD(T)), on ωB97X-D3(BJ) structures, with a shared spin–orbit shift and, unless the value is vertical, zero-point energy. A member may never have been made. Each ion has the lowest form that any start reached. Other isomers weren't searched for, and may lie lower. Thresholds of attachment aren't checked against measurements."], "members": [{"member": "e⁻ + Mo(NtBu)H → Mo(NtBu)⁻ + H (X = H)", "note": "In the reference determinant of B2GP-PLYP-D3(BJ), Mo(NtBu)⁻ is a mixture of spins (⟨S²⟩ is 4.26, against 3.75 for a pure quartet), which makes B2GP-PLYP-D3(BJ) less sure.", "ωB97M-V": 2.21, "PBE0-D3(BJ)": 2.32, "r²SCAN-D4": 2.35, "B2GP-PLYP-D3(BJ)": 2.29, "CCSD(T)": 2.13}, {"member": "e⁻ + Mo(NtBu)Me → Mo(NtBu)⁻ + CH3 (X = Me)", "note": "In the reference determinant of B2GP-PLYP-D3(BJ), Mo(NtBu)⁻ is a mixture of spins (⟨S²⟩ is 4.26, against 3.75 for a pure quartet), which makes B2GP-PLYP-D3(BJ) less sure.", "ωB97M-V": 2.06, "PBE0-D3(BJ)": 2.23, "r²SCAN-D4": 2.11, "B2GP-PLYP-D3(BJ)": 2.21, "CCSD(T)": 1.98}, {"member": "e⁻ + Mo(NtBu)F → Mo(NtBu)⁻ + F (X = F)", "note": "In the reference determinant of B2GP-PLYP-D3(BJ), Mo(NtBu)⁻ is a mixture of spins (⟨S²⟩ is 4.26, against 3.75 for a pure quartet), which makes B2GP-PLYP-D3(BJ) less sure.", "ωB97M-V": 5.4, "PBE0-D3(BJ)": 5.52, "r²SCAN-D4": 5.65, "B2GP-PLYP-D3(BJ)": 5.62, "CCSD(T)": 5.39}, {"member": "e⁻ + Mo(NtBu)Cl → Mo(NtBu)⁻ + Cl (X = Cl)", "note": "In the reference determinant of B2GP-PLYP-D3(BJ), Mo(NtBu)⁻ is a mixture of spins (⟨S²⟩ is 4.26, against 3.75 for a pure quartet), which makes B2GP-PLYP-D3(BJ) less sure.", "ωB97M-V": 4.21, "PBE0-D3(BJ)": 4.41, "r²SCAN-D4": 4.44, "B2GP-PLYP-D3(BJ)": 4.43, "CCSD(T)": 4.18}, {"member": "e⁻ + Mo(NtBu)Br → Mo(NtBu)⁻ + Br (X = Br)", "note": "In the reference determinant of B2GP-PLYP-D3(BJ), Mo(NtBu)⁻ is a mixture of spins (⟨S²⟩ is 4.26, against 3.75 for a pure quartet), which makes B2GP-PLYP-D3(BJ) less sure.", "ωB97M-V": 3.52, "PBE0-D3(BJ)": 3.81, "r²SCAN-D4": 3.85, "B2GP-PLYP-D3(BJ)": 3.86, "CCSD(T)": 3.57}, {"member": "e⁻ + Mo(NtBu)(NH2) → Mo(NtBu)⁻ + NH2 (X = NH2, amido)", "note": "In the reference determinant of B2GP-PLYP-D3(BJ), Mo(NtBu)⁻ is a mixture of spins (⟨S²⟩ is 4.26, against 3.75 for a pure quartet), which makes B2GP-PLYP-D3(BJ) less sure.", "ωB97M-V": 3.18, "PBE0-D3(BJ)": 3.33, "r²SCAN-D4": 3.28, "B2GP-PLYP-D3(BJ)": 3.44, "CCSD(T)": 3.16}, {"member": "e⁻ + Mo(NtBu)(NMe2) → Mo(NtBu)⁻ + NMe2 (X = NMe2, dimethylamido)", "note": "In the reference determinant of B2GP-PLYP-D3(BJ), Mo(NtBu)⁻ is a mixture of spins (⟨S²⟩ is 4.26, against 3.75 for a pure quartet), which makes B2GP-PLYP-D3(BJ) less sure.", "ωB97M-V": 2.65, "PBE0-D3(BJ)": 2.85, "r²SCAN-D4": 2.79, "B2GP-PLYP-D3(BJ)": 3.05}, {"member": "e⁻ + Mo(NtBu)(OH) → Mo(NtBu)⁻ + OH (X = OH, hydroxo)", "note": "In the reference determinant of B2GP-PLYP-D3(BJ), Mo(NtBu)⁻ is a mixture of spins (⟨S²⟩ is 4.26, against 3.75 for a pure quartet), which makes B2GP-PLYP-D3(BJ) less sure.", "ωB97M-V": 4.23, "PBE0-D3(BJ)": 4.35, "r²SCAN-D4": 4.38, "B2GP-PLYP-D3(BJ)": 4.5, "CCSD(T)": 4.25}], "agreement": {"margin": 0.05, "all methods": {"on_each_member's_sign": {"agree": 8, "disagree": 0}, "on_each_pair's_order": {"agree": 27, "disagree": 1}}, "PBE0-D3(BJ) against ωB97M-V": {"on_each_member's_sign": {"agree": 8, "disagree": 0}, "on_each_pair's_order": {"agree": 27, "disagree": 0, "too_close_to_tell": 1}, "mean_difference": 0.17, "mean_absolute_difference_as_percent_of_the_mean_size": 5.0, "mean_absolute_difference_in_changes_between_members_as_percent_of_their_mean_size": 5.0}, "r²SCAN-D4 against ωB97M-V": {"on_each_member's_sign": {"agree": 8, "disagree": 0}, "on_each_pair's_order": {"agree": 27, "disagree": 0, "too_close_to_tell": 1}, "mean_difference": 0.174, "mean_absolute_difference_as_percent_of_the_mean_size": 5.1, "mean_absolute_difference_in_changes_between_members_as_percent_of_their_mean_size": 7.8}, "B2GP-PLYP-D3(BJ) against ωB97M-V": {"on_each_member's_sign": {"agree": 8, "disagree": 0}, "on_each_pair's_order": {"agree": 27, "disagree": 0, "too_close_to_tell": 1}, "mean_difference": 0.242, "mean_absolute_difference_as_percent_of_the_mean_size": 7.1, "mean_absolute_difference_in_changes_between_members_as_percent_of_their_mean_size": 8.8}, "CCSD(T) against ωB97M-V": {"on_each_member's_sign": {"agree": 7, "disagree": 0}, "on_each_pair's_order": {"agree": 20, "disagree": 0, "too_close_to_tell": 1}, "mean_difference": -0.0214, "mean_absolute_difference_as_percent_of_the_mean_size": 1.2, "mean_absolute_difference_in_changes_between_members_as_percent_of_their_mean_size": 4.0}}}]}